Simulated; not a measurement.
{"formula": "Y2MnAlC", "space_group": "P4/mmm", "property": "optical response and colour of a metal", "method": {"name": "r²SCAN", "program": "dft", "known_error": "In our tests on 21 metals, its reflectance near 633 nm missed the measured one by 4 percentage points in the median, but by 19 to 28 in copper, TiN and AuAl₂, and in an earlier test by 38 in VN."}, "notes": ["The spectrum is that of independent particles, without local fields or spin–orbit coupling. The free electrons' damping isn't calculated, but taken as 0.1 eV. The transitions between bands are smeared by 0.1 eV, and their lifetimes, which would smooth peaks and dips, are left out.", "A reflectance is a flat surface's at normal incidence, and the colour is that of its mirror reflection in daylight. They and ε are means over polarisations. The film is free-standing and has that mean ε, and the sunlight is AM1.5G. The sphere is far smaller than the wavelength, and a value for a range is a mean over photon energy.", "These are the figures of the magnetic order that is given, and can change much with that order. The plasma energy and colour can be far off if the moments are false.", "The lowest plasmon is taken as the first energy at which ε₁ rises through zero with an ε₂ under 2, or under 5 if that zero is sharp. The strongest peak of energy loss can lie far higher. Over 8 eV ε₁ often grazes zero, so the plasmon can be many eV wide, and another zero could have counted. Its energy hasn't been tested against measurement.", "The remaining notes are on the crystal's structure and ground state.", "r²SCAN can give a metal moments that are too large, or that the real one lacks, and can choose the wrong order."], "values": {"unscreened_plasma_energy_of_free_electrons_eV": 3.06, "least_unscreened_plasma_energy_over_polarisations_eV": 2.6, "polarisation_of_plasmon_and_onset": "across c", "lowest_plasmon_eV": 14.17, "interband_onset_eV": null, "reflectance_percent": {"450 nm": 50, "550 nm": 49, "633 nm": 48, "650 nm": 47}, "permittivity_at_633_nm": {"ε1": 6.0, "ε2": 19}, "interband_ε2": {"0.5 eV": 12, "0.75 eV": 13, "1 eV": 28, "1.25 eV": 24, "1.5 eV": 18, "2 eV": 19, "3 eV": 12, "5 eV": 5.0}, "colour_CIELAB": {"L*": 76, "a*": -1, "b*": -1, "C*": 1}, "sunlight_absorbed_by_an_opaque_piece_percent": 49, "daylight_through_a_10_nm_film_percent": 24, "width_of_hyperbolic_range_eV": 0.0, "absorption_of_a_small_sphere_in_water_um2_per_um3": {"400 to 700 nm": 16, "700 to 1350 nm": 5.7}, "mean_interband_ε2_from_800_to_2500_nm": 20}, "structure": {"cell": {"a": 4.949, "c": 3.959}, "sites": [["Y", "2e", 0, 0.5, 0.5], ["Mn", "1a", 0, 0, 0], ["Al", "1c", 0.5, 0.5, 0], ["C", "1b", 0, 0, 0.5]], "relaxed_in": "r²SCAN", "starting_structure": "a calculated one from the Open Quantum Materials Database"}, "ground_state": {"method": "r²SCAN", "program": "dft", "energy_above_hull_meV_per_atom": 13, "magnetic_order": "antiferromagnetic"}, "notes_on_the_results": {"notes": ["The free electrons' plasma energy is 3.06 eV (3.3 across c and 2.6 along c). The plasmon is given for light polarised across c, where the crystal conducts best. That polarisation's ε₁ first rises through zero at 0.68 eV, but with an ε₂ of 15 that is too damped to count as a plasmon. The lowest zero that is sharp, or has little loss, is the plasmon at 14.17 eV.", "Up to 8 eV, the mean ε₂ of the transitions between bands has a local peak of 30 at 1.1 eV. For light polarised across c, the ε₂ of the transitions between bands is already over 1 at 0.3 eV, the lowest energy that is looked at, so no onset is given. A clear window, in which it stays under 1 just above the plasmon, is looked for only where the plasmon lies under 5 eV.", "At 633 nm, by axis, ε is 4.1 + 14i across c and 9.9 + 30i along c. Depending on the polarisation, it reflects 43% across c and 56% along c, a contrast of 13 points.", "The absorption of a small sphere of it in water has no strong, clear peak between 0.5 and 5 eV, but rises to 82 μm² per μm³ by 5 eV. The sphere's plasmon needs ε₁ near −3.5 and a small ε₂.", "From 4.76 eV to 6.26 eV, ε₁ is negative for one polarisation and positive for another, and that is the widest of several such stretches. But to count as hyperbolic it has to be larger in size than ε₂ in both, and no such range is 0.05 eV wide. Within that stretch it comes nearest at 6.04 eV, where ε is −0.76 + 4.9i across c and 0.91 + 6.0i along c."]}, "run_times": {"this_property": ["r²SCAN single point with independent-particle optics (10 atoms, 490 k-points, 245-point k-mesh for the optics, 133 bands, k·p interpolation between the k-points, spin-polarised): 28 s on 16 vCPUs (AMD EPYC)."]}}